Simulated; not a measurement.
{"series": "exchange with a surface group, as the crystal changes (reaction: Ga(C₂H₅)₃(g) + H* → Ga(C₂H₅)₂* + C₂H₆(g); face: (0001); cover of the other sites: H)", "what_changes": "the crystal", "about": "These values are gathered from the members' own records, and the series may have further members that aren't given here. A pair of members is compared in the methods that have both. The methods disagree on it if two put it in opposite orders, each by more than any stated margin, and it's otherwise too close to tell if one is within that margin. Signs are counted likewise. A percentage is null where the mean size is within the margin. Agreement between methods doesn't show that they're right.", "quantities": [{"quantity": "the barrier from the lowest earlier minimum on the surface to the saddle, in eV", "methods_and_checks": ["Plane-wave PAW DFT on slabs in the DFT code, with no zero-point terms. A learned potential proposed the structures, r²SCAN+rVV10 converged them, and any other method is a single point on those. This sort of step hasn't been checked against measurements. Where 17 of our saddles' energies from the gas were set against experiments, mostly for small molecules on silicon and metals, r²SCAN+rVV10 was off by 0.38 eV on average (70% of their mean size), and too low in 16. On the same structures the error was 0.30 eV (55%) in rev-vdW-DF2, 0.28 eV (51%) in RPBE. RPBE has no dispersion term, so can put a state that dispersion binds, as it does a large adsorbed molecule, far too high. The methods' agreement is therefore also counted without it."], "members": [{"member": "AlN, at a surface Al atom, with one top atom in four uncovered", "note": "Its own record lists a doubt. Its path starts with one bond already parted, for which no saddle was located.", "r²SCAN+rVV10": 2.14, "HSE06-D3(BJ)": 2.16, "rev-vdW-DF2": 2.03, "RPBE": 2.08, "ωB97M-V": 2.47}, {"member": "InN, at a surface In atom, with one top atom in four uncovered", "r²SCAN+rVV10": 1.13, "HSE06-D3(BJ)": 1.22, "rev-vdW-DF2": 1.05, "RPBE": 1.18}], "agreement": {"margin": 0.03, "all methods but RPBE": {"on_each_member's_sign": {"agree": 2, "disagree": 0}, "on_each_pair's_order": {"agree": 1, "disagree": 0}}, "all methods": {"on_each_member's_sign": {"agree": 2, "disagree": 0}, "on_each_pair's_order": {"agree": 1, "disagree": 0}}, "HSE06-D3(BJ) against r²SCAN+rVV10": {"on_each_member's_sign": {"agree": 2, "disagree": 0}, "on_each_pair's_order": {"agree": 1, "disagree": 0}, "mean_difference": 0.055, "mean_absolute_difference_as_percent_of_the_mean_size": 3.4, "mean_absolute_difference_in_changes_between_members_as_percent_of_their_mean_size": 6.9}, "rev-vdW-DF2 against r²SCAN+rVV10": {"on_each_member's_sign": {"agree": 2, "disagree": 0}, "on_each_pair's_order": {"agree": 1, "disagree": 0}, "mean_difference": -0.095, "mean_absolute_difference_as_percent_of_the_mean_size": 5.8, "mean_absolute_difference_in_changes_between_members_as_percent_of_their_mean_size": 3.0}, "RPBE against r²SCAN+rVV10": {"on_each_member's_sign": {"agree": 2, "disagree": 0}, "on_each_pair's_order": {"agree": 1, "disagree": 0}, "mean_difference": -0.005, "mean_absolute_difference_as_percent_of_the_mean_size": 3.4, "mean_absolute_difference_in_changes_between_members_as_percent_of_their_mean_size": 10.9}}}, {"quantity": "the largest rise on the whole way from the reactants to the products, any desorption included, in eV", "methods_and_checks": ["Plane-wave PAW DFT on slabs in the DFT code, with no zero-point terms. A learned potential proposed the structures, r²SCAN+rVV10 converged them, and any other method is a single point on those. This sort of step hasn't been checked against measurements. Where 17 of our saddles' energies from the gas were set against experiments, mostly for small molecules on silicon and metals, r²SCAN+rVV10 was off by 0.38 eV on average (70% of their mean size), and too low in 16. On the same structures the error was 0.30 eV (55%) in rev-vdW-DF2, 0.28 eV (51%) in RPBE. RPBE has no dispersion term, so can put a state that dispersion binds, as it does a large adsorbed molecule, far too high. The methods' agreement is therefore also counted without it."], "members": [{"member": "AlN, at a surface Al atom, with one top atom in four uncovered", "note": "Its own record lists a doubt. Its path starts with one bond already parted, for which no saddle was located.", "r²SCAN+rVV10": 2.14, "HSE06-D3(BJ)": 2.16, "rev-vdW-DF2": 2.03, "RPBE": 2.08, "ωB97M-V": 2.47}, {"member": "InN, at a surface In atom, with one top atom in four uncovered", "r²SCAN+rVV10": 1.13, "HSE06-D3(BJ)": 1.22, "rev-vdW-DF2": 1.05, "RPBE": 1.24}], "agreement": {"margin": 0.03, "all methods but RPBE": {"on_each_member's_sign": {"agree": 2, "disagree": 0}, "on_each_pair's_order": {"agree": 1, "disagree": 0}}, "all methods": {"on_each_member's_sign": {"agree": 2, "disagree": 0}, "on_each_pair's_order": {"agree": 1, "disagree": 0}}, "HSE06-D3(BJ) against r²SCAN+rVV10": {"on_each_member's_sign": {"agree": 2, "disagree": 0}, "on_each_pair's_order": {"agree": 1, "disagree": 0}, "mean_difference": 0.055, "mean_absolute_difference_as_percent_of_the_mean_size": 3.4, "mean_absolute_difference_in_changes_between_members_as_percent_of_their_mean_size": 6.9}, "rev-vdW-DF2 against r²SCAN+rVV10": {"on_each_member's_sign": {"agree": 2, "disagree": 0}, "on_each_pair's_order": {"agree": 1, "disagree": 0}, "mean_difference": -0.095, "mean_absolute_difference_as_percent_of_the_mean_size": 5.8, "mean_absolute_difference_in_changes_between_members_as_percent_of_their_mean_size": 3.0}, "RPBE against r²SCAN+rVV10": {"on_each_member's_sign": {"agree": 2, "disagree": 0}, "on_each_pair's_order": {"agree": 1, "disagree": 0}, "mean_difference": 0.025, "mean_absolute_difference_as_percent_of_the_mean_size": 5.2, "mean_absolute_difference_in_changes_between_members_as_percent_of_their_mean_size": 16.8}}}, {"quantity": "the saddle's energy from the gas, in eV", "methods_and_checks": ["Plane-wave PAW DFT on slabs in the DFT code, with no zero-point terms. A learned potential proposed the structures, r²SCAN+rVV10 converged them, and any other method is a single point on those. This sort of step hasn't been checked against measurements. Where 17 of our saddles' energies from the gas were set against experiments, mostly for small molecules on silicon and metals, r²SCAN+rVV10 was off by 0.38 eV on average (70% of their mean size), and too low in 16. On the same structures the error was 0.30 eV (55%) in rev-vdW-DF2, 0.28 eV (51%) in RPBE. RPBE has no dispersion term, so can put a state that dispersion binds, as it does a large adsorbed molecule, far too high. The methods' agreement is therefore also counted without it."], "members": [{"member": "AlN, at a surface Al atom, with one top atom in four uncovered", "note": "Its own record lists a doubt. Its path starts with one bond already parted, for which no saddle was located.", "r²SCAN+rVV10": -0.92, "HSE06-D3(BJ)": -1.17, "rev-vdW-DF2": -0.7, "RPBE": 0.88, "ωB97M-V": -0.58}, {"member": "InN, at a surface In atom, with one top atom in four uncovered", "r²SCAN+rVV10": -0.17, "HSE06-D3(BJ)": -0.23, "rev-vdW-DF2": -0.02, "RPBE": 1.24}], "agreement": {"margin": 0.03, "all methods but RPBE": {"on_each_member's_sign": {"agree": 1, "disagree": 0, "too_close_to_tell": 1}, "on_each_pair's_order": {"agree": 1, "disagree": 0}}, "all methods": {"on_each_member's_sign": {"agree": 0, "disagree": 2}, "on_each_pair's_order": {"agree": 1, "disagree": 0}}, "HSE06-D3(BJ) against r²SCAN+rVV10": {"on_each_member's_sign": {"agree": 2, "disagree": 0}, "on_each_pair's_order": {"agree": 1, "disagree": 0}, "mean_difference": -0.155, "mean_absolute_difference_as_percent_of_the_mean_size": 28.4, "mean_absolute_difference_in_changes_between_members_as_percent_of_their_mean_size": 25.3}, "rev-vdW-DF2 against r²SCAN+rVV10": {"on_each_member's_sign": {"agree": 1, "disagree": 0, "too_close_to_tell": 1}, "on_each_pair's_order": {"agree": 1, "disagree": 0}, "mean_difference": 0.185, "mean_absolute_difference_as_percent_of_the_mean_size": 33.9, "mean_absolute_difference_in_changes_between_members_as_percent_of_their_mean_size": 9.3}, "RPBE against r²SCAN+rVV10": {"on_each_member's_sign": {"agree": 0, "disagree": 2}, "on_each_pair's_order": {"agree": 1, "disagree": 0}, "mean_difference": 1.6, "mean_absolute_difference_as_percent_of_the_mean_size": 294.5, "mean_absolute_difference_in_changes_between_members_as_percent_of_their_mean_size": 52.0}}}, {"quantity": "the reaction energy, in eV", "methods_and_checks": ["Plane-wave PAW DFT on slabs in the DFT code, with no zero-point terms. A learned potential proposed the structures, r²SCAN+rVV10 converged them, and any other method is a single point on those. This sort of step hasn't been checked against measurements. Where 17 of our saddles' energies from the gas were set against experiments, mostly for small molecules on silicon and metals, r²SCAN+rVV10 was off by 0.38 eV on average (70% of their mean size), and too low in 16. On the same structures the error was 0.30 eV (55%) in rev-vdW-DF2, 0.28 eV (51%) in RPBE. RPBE has no dispersion term, so can put a state that dispersion binds, as it does a large adsorbed molecule, far too high. The methods' agreement is therefore also counted without it."], "members": [{"member": "AlN, at a surface Al atom, with one top atom in four uncovered", "note": "Its own record lists a doubt.", "r²SCAN+rVV10": -1.94, "HSE06-D3(BJ)": -2.15, "rev-vdW-DF2": -1.75, "RPBE": -0.99, "ωB97M-V": -1.88}, {"member": "InN, at a surface In atom, with one top atom in four uncovered", "r²SCAN+rVV10": -1.88, "HSE06-D3(BJ)": -1.99, "rev-vdW-DF2": -1.73, "RPBE": -1.08}], "agreement": {"margin": 0.03, "all methods but RPBE": {"on_each_member's_sign": {"agree": 2, "disagree": 0}, "on_each_pair's_order": {"agree": 0, "disagree": 0, "too_close_to_tell": 1}}, "all methods": {"on_each_member's_sign": {"agree": 2, "disagree": 0}, "on_each_pair's_order": {"agree": 0, "disagree": 1}}, "HSE06-D3(BJ) against r²SCAN+rVV10": {"on_each_member's_sign": {"agree": 2, "disagree": 0}, "on_each_pair's_order": {"agree": 1, "disagree": 0}, "mean_difference": -0.16, "mean_absolute_difference_as_percent_of_the_mean_size": 8.4, "mean_absolute_difference_in_changes_between_members_as_percent_of_their_mean_size": 166.7}, "rev-vdW-DF2 against r²SCAN+rVV10": {"on_each_member's_sign": {"agree": 2, "disagree": 0}, "on_each_pair's_order": {"agree": 0, "disagree": 0, "too_close_to_tell": 1}, "mean_difference": 0.17, "mean_absolute_difference_as_percent_of_the_mean_size": 8.9, "mean_absolute_difference_in_changes_between_members_as_percent_of_their_mean_size": 66.7}, "RPBE against r²SCAN+rVV10": {"on_each_member's_sign": {"agree": 2, "disagree": 0}, "on_each_pair's_order": {"agree": 0, "disagree": 1}, "mean_difference": 0.875, "mean_absolute_difference_as_percent_of_the_mean_size": 45.8, "mean_absolute_difference_in_changes_between_members_as_percent_of_their_mean_size": 250.0}}}]}